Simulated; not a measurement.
{"step": "Ru(Me-amd)2(CO)2* → Ru(CH3NC(CH3)NCH2)(Me-amd)(CO)2* + H*", "covered_by": "CH3*, 8 in the cell, or 5.0 a nm²", "abbreviations": {"Me-amd": "N,N'-dimethylacetamidinate, C4H9N2"}, "face": "Ru(0001)", "about": "Part of a network of reactions for the thermal atomic layer deposition of Ru on itself. The slab was cut from the crystal at rev-vdW-DF2's lattice (a = 2.711, c = 4.276 Å), and is 6.4 Å thick, with its lowest 50% of atoms held. In rev-vdW-DF2's tests of this slab with Cl, CO and an adatom, a finer k-mesh than the energies' moved an energy of adsorption by up to 0.01 eV (0.5%), a wider cell (where the site was the same) by 0.01 eV (0.6%), and more held layers by 0.07 eV (3.3%), where the percentages are of those energies' mean size.", "method": "Plane-wave PAW DFT in our DFT code. rev-vdW-DF2 made the structures and vibrations, from starts that learned potentials proposed, and r²SCAN+rVV10, optB88-vdW and RPBE are single points on those structures. optB88-vdW is close kin to rev-vdW-DF2, so their agreement shows little. RPBE has no dispersion, so it binds large fragments too weakly, to the slab and to each other. A star marks what is adsorbed. Energies are electronic, with no zero-point energy unless they say so. PET-MAD ran with D3 dispersion. The slab is Ru100, with its lowest 50 atoms held, in a cell of 1.59 nm² by 25 Å, with a dipole correction. Its k-mesh is 2×2 shifted for structures and 3×3 shifted for energies, which are extrapolated from a Gaussian smearing of 0.2 eV. Each energy had a search for lower electronic states. rev-vdW-DF2's also tested for a magnet, and the other methods have spin only where it found one. In a bond or a structure the slab's atoms are marked (s) and the layer's (l), and z is from the slab's highest atom under the layer alone. Atoms count as bonded within 1.22 times the sum of their covalent radii plus 0.1 Å, and hollows of different stacking aren't told apart. Wavenumbers are with the slab held still, so by the reduced mass the stretch of a bond to one of its atoms is too low, by up to about half where that atom is much the lighter. The layer is held still too, so the stretch of a heavy atom's bond to one of its light atoms can be several times too low. The layer's copies are spectators, and whatever the equation names is added to them. Every structure has that same count, which stay whole on the slab but are arranged anew, and its energy is taken against the layer alone, as its own search arranged it, which needn't be the lowest way. What is added can squeeze the spectators into the rest of a small cell, which can cost more than on a wide face at this coverage. Only a metal atom that is added, bare or in a complex, may bond to spectators, and not if one of its ligands is their like. Any other bond to one counts as another species, and so as another step. Whether such a layer would form, or last at a process's temperature, isn't tested here. Each reactant and product is at its lowest found, in a cell of its own with the whole layer. But Ru(Me-amd)2(CO)2* was sought by landing the free molecule, so a lower form may lie behind a barrier. A path may pass through such a form, and the values still count from the given one.", "the_layer_alone_in_rev-vdW-DF2": {"copies_by_their_bonds": {"C to 3 Ru": 8}}, "search": "The learned potential PET-MAD began 18 scans and 40 guesses with the bonds half made, tried tops in 64 further arrangements of the spectators, and refined the lowest. A further search put DFT's top on the clean face among the spectators. DFT tried only the lowest few paths, and a lower one may exist. Moves between sites, of the spectators too, are taken to be faster than the step.", "known_errors": ["Against 15 barriers of small molecules on Ru, Rh, Ir and NiAl, derived from measurements (three are those of functionals that match molecular beams, one of them RPBE), the mean absolute error was 0.41 eV (46% of the mean size) in rev-vdW-DF2, 0.50 (55%) in r²SCAN+rVV10, 0.35 (39%) in optB88-vdW and 0.16 (18%) in RPBE. On average rev-vdW-DF2 put the 7 from the gas 0.56 eV (77%) too low, the 5 splittings on the surface 0.29 eV (31%) too low and the 3 recombinations 0.28 eV (22%) too high. In rev-vdW-DF2, 29 differences between them of over 0.2 eV (0.87 on average) were 58% off, and 86% had the right sign. So rev-vdW-DF2 missed our pass mark (0.2 eV and 25%, with differences under 50% off and 85% right in sign). RPBE met it. Trends between faces are barely tested. No measured case had a halogen, a precursor or a large ligand, or was on Mo or a silicide.", "In all 26 whole reactions that were checked against tabulated enthalpies (of metal halides, carbonyls and RuO₄), all four methods put the way from the gaseous precursor to the film too far uphill, by a mean 1.6 to 1.9 eV a molecule (47% to 57% of the mean size). Their spread doesn't show this error, and how it's shared among the steps is unknown.", "That check is of clean faces. Among spectators only two values were checked, water's binding among O on Ru and CO's barrier to burning among O on Rh (with 0.44 of a layer, against the measured 0.5), and the mean absolute error was 0.18 eV (20% of the mean size) in rev-vdW-DF2, 0.33 (37%) in r²SCAN+rVV10, 0.18 (21%) in optB88-vdW and 0.27 (30%) in RPBE. These are too few for a pass.", "A lower arrangement may exist. A fragment that is no step's reactant has seldom had such a start.", "Of 161 random states and tops on covered faces, a search twice as long from another seed found one lower by over 0.1 eV for 29 (18%), by 1.12 eV at most, and only a higher one for 25. It found one for 1 of the 2 that had none.", "In 14 random cases with no spin in the narrower cells, VASP's r²SCAN+rVV10 gave the saddles' heights over their two ends within 0.008 eV of this program's on average (1.0% of their mean size), and 0.04 eV at worst."], "outcome": "The top is a saddle that was converged on DFT's forces, with a negative curvature along its mode. DFT relaxations from its two sides gave the structures before and after it. Those could stop at 0.05 eV/Å, so either may be a shelf and no true minimum.", "top_above_the_reactants_eV": {"covered": {"rev-vdW-DF2": 0.6, "r²SCAN+rVV10": 0.61, "optB88-vdW": 0.68, "RPBE": 0.54, "range": "0.14 eV, 23% of their mean size (0.08 eV without RPBE)"}, "clean": {"rev-vdW-DF2": 0.41, "r²SCAN+rVV10": 0.45, "optB88-vdW": 0.49, "RPBE": 0.46}}, "top_above_the_free_molecule_eV": {"covered": {"rev-vdW-DF2": -1.55, "r²SCAN+rVV10": -2.02, "optB88-vdW": -1.76, "RPBE": 2.24, "range": "4.26 eV, 225% of their mean size (0.47 eV without RPBE)", "signs": "differ, but only by RPBE's"}, "clean": {"rev-vdW-DF2": -4.31, "r²SCAN+rVV10": -5.08, "optB88-vdW": -4.12, "RPBE": -0.32}}, "rise_of_the_top_from_the_clean_face_eV": {"rev-vdW-DF2": 2.76, "r²SCAN+rVV10": 3.06, "optB88-vdW": 2.36, "RPBE": 2.57, "range": "0.70 eV, 26% of their mean size (0.70 eV without RPBE)", "signs": "agree"}, "rates": {"about": "By transition-state theory, at kT/h over the highest in free energy of the top and the two sides, with no tunnelling, diffusion or count of equivalent paths. Where two fragments meet, a constant is per site, and is to be multiplied by both coverages. The adsorbate's atoms vibrate harmonically on a rigid slab, with imaginary modes and those under 50 cm⁻¹ raised to that, which understates the entropy of what is loosely bound. They leave out the layer's own vibrations and the entropy of its arrangements. The products apart have no energy here, so no rise to them is counted.", "°C": [200, 300, 400], "forward": {"rev-vdW-DF2_zero_point_change_to_the_top_eV": -0.19, "rev-vdW-DF2_prefactor_over_the_top_at_300_°C_per_s": "1.4e+13", "log10_rate_constant_per_s": {"rev-vdW-DF2": [8.7, 9.6, 10.2], "r²SCAN+rVV10": [8.5, 9.4, 10.1], "optB88-vdW": [7.8, 8.8, 9.6], "RPBE": [9.3, 10.1, 10.6], "range": [1.5, 1.3, 1.0], "range_without_RPBE": [0.9, 0.8, 0.6]}}, "from_the_gas": {"about": "Of an ideal gas that is trapped at every collision, and then either leaves or takes this step, on 15 sites a nm². It assumes a free way to where the path begins, which may be a ready hole in the layer, so the real chance may be orders of magnitude lower.", "collisions_per_site_and_s_at_10_Pa": [4500.0, 4100.0, 3700.0], "log10_chance_per_collision_if_the_way_in_is_free": {"rev-vdW-DF2": [0.0, 0.0, 0.0], "r²SCAN+rVV10": [0.0, 0.0, 0.0], "optB88-vdW": [0.0, 0.0, 0.0], "RPBE": [-33.4, -29.4, -26.6], "range": [33.4, 29.4, 26.6], "range_without_RPBE": [0.0, 0.0, 0.0]}}}, "in_rev-vdW-DF2": {"apart": {"Ru(Me-amd)2(CO)2*": "Ru to 3 Ru; N to 1 Ru; C to 3 Ru (×2); O to 1 Ru (×2)"}, "along_the_path": {"before": {"eV_against_the_top_on_the_structures_mesh": -0.61, "parting_C28–H30_Å": 1.1, "bonded": "Ru to 3 Ru; N to 1 Ru; C to 3 Ru (×2); O to 1 Ru (×2)"}, "top": {"eV_against_the_top_on_the_structures_mesh": 0.0, "parting_C28–H30_Å": 1.49, "bonded": "Ru to 3 Ru; N to 1 Ru; C to 1 Ru; H to 1 Ru; C to 3 Ru (×2); O to 1 Ru (×2)"}, "after": {"eV_against_the_top_on_the_structures_mesh": -0.6, "parting_C28–H30_Å": 2.36, "bonded": "Ru to 3 Ru; N to 1 Ru; C to 1 Ru; H to 3 Ru; C to 3 Ru (×2); O to 1 Ru (×2)"}}, "at_the_top": {"bonds_to_the_slab_Å": {"Ru1–Ru(s)": [2.74, 2.82, 2.89], "N27–Ru(s)": [2.23], "C28–Ru(s)": [2.32], "H30–Ru(s)": [1.73], "C32–Ru(s)": [2.11, 2.22, 2.25], "O33–Ru(s)": [2.17], "C34–Ru(s)": [2.06, 2.19, 2.21], "O35–Ru(s)": [2.17]}, "own_bonds_Å": {"Ru1–N6": 2.09, "C2–N6": 1.44, "N6–C7": 1.33, "C7–C8": 1.5, "Ru1–N12": 2.19, "C7–N12": 1.33, "N12–C13": 1.44, "Ru1–N21": 2.11, "C17–N21": 1.44, "N21–C22": 1.3, "C22–C23": 1.49, "Ru1–N27": 2.27, "C22–N27": 1.41, "N27–C28": 1.46, "Ru1–C32": 2.01, "C32–O33": 1.26, "Ru1–C34": 2.04, "C34–O35": 1.27}, "bader_charge_e": -1.2, "bader_charges_e": {"Ru1": 1.03, "C2": 0.36, "N6": -1.09, "C7": 1.05, "C8": 0.01, "N12": -1.12, "C13": 0.37, "C17": 0.36, "N21": -1.14, "C22": 0.98, "C23": 0.01, "N27": -1.02, "C28": 0.17, "C32": 0.32, "O33": -1.07, "C34": 0.31, "O35": -1.07}, "work_function_eV": {"the_layer_alone": 3.79, "with_it": 3.33}, "wavenumbers_cm-1": "900i 61 73 74 83 89 102 111 114 120 130 135 141 158 161 168 185 186 203 209 219 239 252 279 285 314 320 324 337 352 358 368 385 393 404 419 457 501 510 522 548 550 557 569 592 611 696 782 800 926 927 983 1004 1005 1052 1073 1076 1086 1100 1113 1124 1130 1143 1151 1187 1267 1335 1342 1343 1365 1375 1376 1386 1387 1409 1415 1419 1424 1429 1435 1435 1445 1449 1455 1515 1544 1605 1645 2862 2892 2910 2917 2931 2947 2958 2969 2973 2984 2996 3010 3015 3023 3044 3051 3069", "to_the_nearest_spectators_Å": ["H4–H(l) 2.09", "H16–H(l) 2.10", "H31–H(l) 2.11"], "structure_Å": "Ru1 0.00 0.00 2.36; C2 -2.14 2.01 3.77; H3 -2.85 1.96 4.61; H4 -2.71 1.98 2.82; H5 -1.60 2.96 3.80; N6 -1.22 0.90 3.80; C7 -1.39 -0.20 4.54; C8 -2.40 -0.34 5.64; H9 -3.34 -0.73 5.22; H10 -2.61 0.63 6.11; H11 -2.05 -1.03 6.42; N12 -0.55 -1.15 4.13; C13 -0.65 -2.52 4.57; H14 -1.15 -2.60 5.55; H15 0.35 -2.97 4.67; H16 -1.23 -3.13 3.86; C17 2.13 1.29 4.46; H18 1.75 2.28 4.19; H19 3.22 1.36 4.61; H20 1.66 0.99 5.42; N21 1.78 0.35 3.43; C22 2.38 -0.78 3.19; C23 3.53 -1.30 3.98; H24 3.68 -2.38 3.84; H25 3.37 -1.11 5.06; H26 4.46 -0.79 3.69; N27 1.74 -1.44 2.12; C28 1.50 -2.88 2.21; H29 2.10 -3.36 3.00; H30 2.37 -3.66 1.29; H31 0.45 -3.11 2.41; C32 -1.70 -0.70 1.55; O33 -2.68 -1.25 2.13; C34 -0.01 1.84 1.49; O35 0.02 2.96 2.08; Ru(s) -0.23 -1.32 -0.03; Ru(s) -1.57 1.04 0.17; Ru(s) 1.19 1.03 0.03; Ru(s) 2.47 -1.25 0.03; Ru(s) 1.19 -3.59 0.02; Ru(s) -2.98 -1.31 -0.02; Ru(s) -0.19 3.43 -0.03; H(l) -2.93 3.93 2.11; H(l) -1.96 -3.86 2.03; H(l) -0.10 -5.14 2.62"}}, "notes": ["Ru(Me-amd)2(CO)2* is bound differently on the clean face (Ru to 2 Ru; N to 1 Ru (×3); H to 1 Ru; N to 2 Ru; C to 1 Ru), so the two faces' values are of unlike states.", "The two faces' tops are bound in unlike ways, so their difference includes a change of path.", "In RPBE the reactant lies above the free molecule at this structure, so barriers and rates from that state mean little there."], "doubts": ["The barrier to getting through the layer from the gas has no estimate here, and may be what limits this step."], "run_times": ["a search for a fragment's layers with the learned potential PET-MAD (200 atoms): 6,570 s on 16 vCPUs (AMD EPYC).", "anneals by molecular dynamics, and relaxations with a learned potential, and not DFT (132 atoms): 77 s on one shared H100.", "relaxations with a learned potential, and not DFT (132 atoms): 1 s on one shared H100.", "rev-vdW-DF2 relaxation of a slab in our DFT code, 4 runs (132 atoms): 134 to 305 s each on 16 vCPUs (AMD EPYC, Intel Xeon).", "rev-vdW-DF2 single point on a slab in our DFT code, with a search for lower electronic states, 4 runs (132 to 167 atoms): 87 to 2,006 s each on 16 vCPUs (AMD EPYC, Intel Xeon).", "a search for a fragment's poses with the learned potential PET-MAD (135 atoms): 962 s on 16 vCPUs (AMD EPYC).", "a search for a step's saddles with the learned potential PET-MAD, 3 runs (135 to 167 atoms): 891 to 2,002 s each on 16 vCPUs (AMD EPYC, Intel Xeon).", "a search for a fragment's poses among spectators with the learned potential PET-MAD (167 atoms): 2,745 s on 16 vCPUs (AMD EPYC).", "rev-vdW-DF2 search for a saddle and its ends in our DFT code, with the learned potential PET-MAD choosing the steps (167 atoms): 3,362 s on 16 vCPUs (Intel Xeon).", "r²SCAN+rVV10 single point on a slab in our DFT code, with a search for lower electronic states, 2 runs (132 to 167 atoms): 297 to 385 s each on 16 vCPUs (AMD EPYC).", "optB88-vdW single point on a slab in our DFT code, with a search for lower electronic states, 2 runs (132 to 167 atoms): 126 to 129 s each on 16 vCPUs (AMD EPYC).", "RPBE single point on a slab in our DFT code, with a search for lower electronic states, 2 runs (132 to 167 atoms): 112 to 135 s each on 16 vCPUs (AMD EPYC).", "rev-vdW-DF2 force constants of an adsorbate by finite differences in our DFT code, 6 runs (167 atoms): 1,536 to 3,707 s each on 16 vCPUs (AMD EPYC, Intel Xeon)."]}